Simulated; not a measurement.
{"formula": "Ca2BiF", "space_group": "P2_1/c", "property": "point defect", "of": {"defect": "interstitial F"}, "method": {"name": "HSE06 supercell at one k-point, with the atoms held where r²SCAN+rVV10 left them after a search in PBEsol, and corrected for its size", "program": "VASP 6.6.1, with our DFT code for the band gap and the permittivities, our DFT code for the step to the valence-band top, and pydefect 0.10.1 for the correction", "known_error": "This sort of defect wasn't checked systematically, but donors' levels deeper than 0.1 eV were 0.3 eV from measured ones on average, and anion vacancies' 0.5 eV. Any check of this hybrid's levels against measurement, here or in the notes, used r²SCAN's step from the supercell's highest filled level to the valence-band top. None was repeated with the hybrid's own step, which is used here. That step is calculated in our DFT code, and is taken to be the same in VASP."}, "notes": ["Charges from +1 to −1 were calculated, in a supercell of 48 atoms whose images lie 9.7 Å apart. There, at one mean-value k-point, away from Γ, VASP relaxed nine defect structures with PBEsol, and then, with r²SCAN+rVV10, the best at each charge that the defect held. A relaxation stops, often at its first step in the second functional, once it is predicted to gain under 4 meV more in the first or 8 meV in the second, and that gain is counted. One that runs out of steps may have up to 50 meV left. The size correction (after Kumagai and Oba) uses a static permittivity of 13 to 29 by axis.", "Only its likeliest places were calculated, so a lower one may have been missed. Only the nearest neighbours are listed, so longer bonds may be left out.", "The remaining notes are on the crystal's structure and ground state.", "Without spin–orbit coupling, the gap in r²SCAN+rVV10 of a compound of Pb, Bi or Po can be far wider than the real one, as it is in PbTe and Bi₂Te₃.", "With spin–orbit coupling a gap in r²SCAN+rVV10 is usually too narrow, so it needn't be nearer the real one than the gap without."], "structure": {"cell": {"a": 9.001, "b": 6.67, "c": 7.064, "beta": 101.91}, "sites": [["Ca", "4e", 0.0428, 0.2398, 0.3807], ["Ca", "4e", 0.3574, 0.5064, 0.2185], ["Bi", "4e", 0.2821, 0.5113, 0.688], ["F", "4e", 0.0993, 0.0449, 0.6561]], "relaxed_in": "r²SCAN+rVV10", "starting_structure": "a calculated one from the Alexandria database"}, "values": {"host_band_gap_eV": 1.56, "stable_charges": [1, -1], "transition_levels": [{"charges": "+1/-1", "above_valence_band_eV": 0.46, "below_conduction_band_eV": 1.1}]}, "ground_state": {"method": "r²SCAN+rVV10", "program": "our DFT code", "energy_above_hull_meV_per_atom": 18, "magnetic_order": "none"}, "notes_on_the_results": {"notes": ["VASP then ran HSE06 on four of the defect's structures and on the perfect cell, with the atoms held. Those are the states that were stable in r²SCAN or might become so, and the hybrid hasn't tested any other charge. The valence-band top is the perfect cell's highest level, moved by HSE06's own step from its k-point to the true top, and the gap of 1.6 eV is HSE06's by our DFT code. These values leave out spin–orbit coupling, which narrows the ground state's gap by 0.42 eV. The step from the perfect cell's highest filled level to the valence-band top is 0.43 eV, by two HSE06 runs in our DFT code on r²SCAN+rVV10's structures: the perfect supercell at its one k-point, and the crystal's own cell on a k-mesh. Having only one k-point shifts that level, usually downwards through the exact exchange, and counting the step from it cancels that error.", "As the Fermi level rises through the gap, the defect's charge goes from +1 to −1. (+1/−1) lies 0.46 eV above the valence-band top and 1.10 eV below the conduction-band bottom. It takes more than one electron at once (negative U), and there the charge 0 lies 0.27 eV higher.", "Counting from the valence-band top, the study from r²SCAN+rVV10's energies, in the same gap, has (+1/−1) at 0.38 eV. That study's figures are by VASP.", "At a charge of −1, it has 3 Ca at 2.15 to 2.31 Å and 1 F at 2.38 Å. At a charge of +1, it has 3 Ca at 2.27 to 2.42 Å, and 2 Bi atoms have moved 0.7 to 0.9 Å away from it."]}, "run_times": {"this_property": ["Our DFT code, r²SCAN single point (16 atoms, 24 k-points): 14 s on 4 vCPUs (AMD EPYC).", "Our DFT code, r²SCAN single point (16 atoms, 90 k-points): 11 s on 16 vCPUs (AMD EPYC).", "Our DFT code, r²SCAN single point with band energies (16 atoms, 24 k-points, bands at 74 k-points): 17 s on 16 vCPUs (AMD EPYC).", "Our DFT code, r²SCAN single point with band energies, 3 runs (16 atoms): from 17 s (24 k-points, bands at 10 k-points) to 24 s (24 k-points, bands at 22 k-points) on 4 vCPUs (AMD EPYC), summing to 62 s.", "Our DFT code, HSE06 single point with band energies (16 atoms, 40 k-points, bands at 2 k-points): 2.1 min on 32 vCPUs (AMD EPYC).", "Our DFT code, r²SCAN DFPT Γ-point phonons, permittivity and Born charges with their ground state (16 atoms, 36 k-points, 100-point k-mesh for the density and further k-points of its own for the field's response): 2.0 min on 16 vCPUs (AMD EPYC).", "pydefect, finite-size charge corrections, 19 runs: 2 to 4 s each on 4 vCPUs (AMD EPYC), summing to 50 s.", "Our DFT code, HSE06 single point of the perfect supercell for the step to the valence-band top (48 atoms, 1 k-point): 32 s on 16 vCPUs (Intel Xeon).", "Our DFT code, HSE06 single point with band edges for the step to the valence-band top (16 atoms, 48 k-points): 61 s on 16 vCPUs (Intel Xeon).", "Its runs, timed or not, include those on the perfect crystal, and the semilocal search for the defect's structures."]}}